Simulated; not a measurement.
{"formula": "TiV5Mn4", "space_group": "P4/mmm", "property": "relaxed structure and formation energy", "method": {"name": "r²SCAN", "program": "dft", "known_error": "On magnetic metals in our tests, it missed measured formation enthalpies by 0.08 eV per atom and volumes by 2% on average. Its competing phases and elements may have used any of our builds. Put on one zero, their energies agreed within 0.13 meV per atom in nine of ten, but about one magnetic run in fifty ended in another state."}, "notes": ["A learned potential took the relaxation's first steps, and DFT finished it. No distortion of lower symmetry was looked for, except any that an order of spins or orbitals brings, so the crystal may be unstable against one.", "The hull is built from a list of measured and predicted phases of these elements, in the same method. Most of those were relaxed by a learned potential and then loosely by DFT, which in a few left the potential's cell as it was.", "In our tests the cohesive energies of 22 transition metals missed by 0.4 eV per atom on average, and a compound carries its elements' errors in proportion.", "The states at the Fermi level are averaged over about 0.1 eV.", "A label such as V1 counts that element's sites, in the structure's order.", "The formation energy is relative to ω-Ti (lower in r²SCAN than its usual form), bcc V and antiferromagnetic δ-Mn (lower in r²SCAN than its usual form).", "Our list of phases has no other structure of this formula, so none was compared.", "r²SCAN can give a metal moments that are too large, or that the real one lacks, and can choose the wrong order.", "r²SCAN's large moments on V made several metals' volumes over 5% too large in our tests."], "structure": {"cell": {"a": 3.004, "c": 15.199}, "sites": [["Ti", "1a", 0, 0, 0], ["V", "1d", 0.5, 0.5, 0.5], ["V", "2h", 0.5, 0.5, 0.1121], ["V", "2h", 0.5, 0.5, 0.3057], ["Mn", "2g", 0, 0, 0.2075], ["Mn", "2g", 0, 0, 0.4026]], "relaxed_in": "r²SCAN", "before_relaxation": {"source": "a calculated one from the Alexandria database", "space_group": "P4/mmm", "cell": {"a": 2.891, "c": 14.929}, "sites": [["Ti", "1a", 0, 0, 0], ["V", "1d", 0.5, 0.5, 0.5], ["V", "2h", 0.5, 0.5, 0.118], ["V", "2h", 0.5, 0.5, 0.3085], ["Mn", "2g", 0, 0, 0.2111], ["Mn", "2g", 0, 0, 0.4041]]}}, "values": {"formation_energy_eV_per_atom": -0.156, "energy_above_hull_meV_per_atom": 25, "cohesive_energy_eV_per_atom": 4.25, "band_gap_eV": 0.0, "states_at_fermi_level_per_eV_per_atom": 0.63, "unenhanced_sommerfeld_coefficient_mJ_per_K2_per_mol_of_atoms": 1.49, "density_g_per_cm3": 6.32, "volume_Å3_per_atom": 13.72, "magnetic_order": "ferrimagnetic", "kind_of_order_is_decided_in_this_method": true, "net_moment_μB_per_formula_unit": 1.13, "dimensions_of_bonding": 3, "is_polar": false, "nearest_neighbours_Å": {"V–Mn": 2.57, "Ti–V": 2.72}, "neighbours": {"Ti": "8 V at 2.72 Å, 4 Ti at 3.00 Å and 2 Mn at 3.15 Å", "V1": "8 Mn at 2.59 Å and 6 V (2 at 2.95 and 4 at 3.00 Å)", "V2": "4 Mn at 2.57 Å, 4 Ti at 2.72 Å and 5 V (1 at 2.94 and 4 at 3.00 Å)", "V3": "8 Mn (4 at 2.58 and 4 at 2.60 Å) and 6 V (1 at 2.94, 1 at 2.95 and 4 at 3.00 Å)", "Mn1": "8 V (4 at 2.57 and 4 at 2.60 Å), 5 Mn (1 at 2.97 and 4 at 3.00 Å) and 1 Ti at 3.15 Å", "Mn2": "8 V (4 at 2.58 and 4 at 2.59 Å) and 6 Mn (1 at 2.96, 1 at 2.97 and 4 at 3.00 Å)"}, "lowest_mixture_of_other_formulas": [{"formula": "VMn", "space_group": "Pm-3m", "share_of_atoms": 0.8, "formation_energy_eV_per_atom": -0.224, "structure_is_from": "the Materials Project"}, {"formula": "TiV2", "space_group": "I4/mmm", "share_of_atoms": 0.15, "formation_energy_eV_per_atom": -0.016, "structure_is_from": "Alexandria"}, {"formula": "Ti", "share_of_atoms": 0.05}], "energy_above_that_mixture_meV_per_atom": 25}, "run_times": {"relaxation_and_ground_state": ["The learned potential PET-OMat, first guess at the structure, which DFT may not use (10 atoms): 12 s on 4 vCPUs (AMD EPYC).", "r²SCAN single point, 2 runs (10 atoms, spin-polarised): 28 s (64 k-points) and 90 s (256 k-points, light settings) on 4 vCPUs (AMD EPYC).", "r²SCAN single point, 2 runs (20 atoms, 144 k-points, spin-polarised, light settings): 1.8 to 5.2 min each on 16 vCPUs (AMD EPYC).", "r²SCAN relaxation, 3 runs (10 atoms, spin-polarised): from 25 s (676 k-points, 5 steps) to 28 s (324 k-points, 11 steps) on 16 vCPUs (AMD EPYC), summing to 79 s.", "r²SCAN relaxation (10 atoms, 288 k-points, 6 steps): 22 s on 4 vCPUs (AMD EPYC).", "r²SCAN single point, 72 runs (10 atoms, light settings): from 9 s (288 k-points) to 93 s (288 k-points, spin-polarised) on 4 vCPUs (AMD EPYC), summing to 52 min.", "r²SCAN single point, 10 runs (spin-polarised): from 13 s (10 atoms, 676 k-points) to 23 s (20 atoms, 144 k-points, light settings) on 16 vCPUs (AMD EPYC), summing to 3.0 min.", "r²SCAN relaxation, 2 runs (20 atoms, 144 k-points, spin-polarised, 8 steps): 2.4 to 3.4 min each on 16 vCPUs (AMD EPYC).", "r²SCAN single point with band energies (10 atoms, 676 k-points, bands at 169 k-points, spin-polarised): 23 s on 16 vCPUs (AMD EPYC).", "Together these used 8.3 vCPU-hours."]}}